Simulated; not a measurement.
{"formula": "Sc11Pd4Al9", "space_group": "Cmmm", "property": "electric field gradients and quadrupole couplings", "method": {"name": "r²SCAN", "program": "our DFT code", "known_error": "In our tests on 74 crystals, 83 quadrupole couplings of various elements lay typically 10% from the measured ones, and within 25% four times in five, though small ones can be far off."}, "notes": ["The gradients are for atoms at rest. Vzz is the tensor's principal value of largest size. A coupling is the size of eQVzz/h, for the isotope's tabulated quadrupole moment Q (Stone, IAEA, INDC(NDS)-0833, 2021). A site's number counts its element's sites in the structure's order.", "The gradient at Pd is what is left of large parts that cancel. In our repeats of gradients over 0.3 × 10²¹ V/m² that passed our other checks, our DFT code's and VASP's sizes differed by over a quarter at 3 of 36 sites of Pd and 12 of 55 of Pt."], "caution": "Some of these results are doubtful; see the notes after them.", "structure": {"cell": {"a": 13.517, "b": 20.364, "c": 3.297}, "sites": [["Sc", "2a", 0, 0, 0], ["Sc", "4g", 0.302, 0, 0], ["Sc", "4i", 0, 0.1599, 0], ["Sc", "4i", 0, 0.3694, 0], ["Sc", "8p", 0.2356, 0.1748, 0], ["Pd", "8q", 0.1551, 0.398, 0.5], ["Al", "2c", 0.5, 0, 0.5], ["Al", "8q", 0.1028, 0.2638, 0.5], ["Al", "8q", 0.1436, 0.0708, 0.5]], "relaxed_in": "r²SCAN", "starting_structure": "a calculated one from the Alexandria database"}, "values": {"sites": {"Sc1": {"Vzz_1e21_V_per_m2": -1.68, "asymmetry": 0.43, "isotope": "45Sc", "quadrupole_coupling_size_MHz": 8.91, "highest_NQR_line_MHz": 1.87}, "Sc2": {"Vzz_1e21_V_per_m2": 3.18, "asymmetry": 0.12, "isotope": "45Sc", "quadrupole_coupling_size_MHz": 16.9, "highest_NQR_line_MHz": 3.62}, "Sc3": {"Vzz_1e21_V_per_m2": -0.28, "asymmetry": 0.08, "isotope": "45Sc", "quadrupole_coupling_size_MHz": 1.5, "highest_NQR_line_MHz": 0.322}, "Sc4": {"Vzz_1e21_V_per_m2": 3.16, "asymmetry": 0.0, "isotope": "45Sc", "quadrupole_coupling_size_MHz": 16.8, "highest_NQR_line_MHz": 3.6}, "Sc5": {"Vzz_1e21_V_per_m2": 1.7, "asymmetry": 0.5, "isotope": "45Sc", "quadrupole_coupling_size_MHz": 9.03, "highest_NQR_line_MHz": 1.89}, "Pd": {"Vzz_1e21_V_per_m2": 13.1, "asymmetry": 0.61, "isotope": "105Pd", "quadrupole_coupling_size_MHz": 208, "highest_NQR_line_MHz": 58.8}, "Al1": {"Vzz_1e21_V_per_m2": 1.86, "asymmetry": 0.1, "Vzz_axis": "along c (towards a neighbouring Al)", "isotope": "27Al", "quadrupole_coupling_size_MHz": 6.59, "highest_NQR_line_MHz": 1.97}, "Al2": {"Vzz_1e21_V_per_m2": 1.59, "asymmetry": 0.42, "Vzz_axis": "along c", "isotope": "27Al", "quadrupole_coupling_size_MHz": 5.62, "highest_NQR_line_MHz": 1.63}, "Al3": {"Vzz_1e21_V_per_m2": -1.56, "asymmetry": 0.65, "Vzz_axis": "towards a neighbouring Pd", "isotope": "27Al", "quadrupole_coupling_size_MHz": 5.53, "highest_NQR_line_MHz": 1.55}}}, "ground_state": {"method": "r²SCAN", "program": "our DFT code", "energy_above_hull_meV_per_atom": 0, "magnetic_order": "none"}, "notes_on_the_results": {"notes": ["By Löwdin's projections, Al1's p orbital along the axis of Vzz holds 0.74 electrons, and the two across it 0.96 each on average; Al2's p orbital along the axis of Vzz holds 0.79 electrons, and the two across it 0.92 each on average; Al3's p orbital along the axis of Vzz holds 0.94 electrons, and the two across it 0.82 each on average. These counts move charge from anions to cations, so they compare only between sites with like neighbours, and to about 0.03 electron. In our tests such counts followed large changes of a gradient, but not always those of about 10%.", "At Sc1, Sc2, Sc3, Sc4, Sc5 and Pd, a coarser mesh of k-points may change the gradient by up to a quarter, or by 0.04 × 10²¹ V/m² where it is small."]}, "run_times": {"this_property": ["Our DFT code, r²SCAN single point with electric field gradients, 2 runs (24 atoms): 19 s (192 k-points) and 33 s (480 k-points) on 16 vCPUs (AMD EPYC).", "Our DFT code, r²SCAN single point (24 atoms, 192 k-points): 26 s on 16 vCPUs (AMD EPYC).", "Together these used 21 vCPU-minutes."]}}